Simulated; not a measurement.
{"formula": "Ca3Tl", "space_group": "Fm-3m", "property": "surface energy and work function", "of": {"face": "(1 1 0)", "termination": "Ca3Tl, with Ca3Tl at 2.85 Å beneath it as cut"}, "method": {"name": "r²SCAN on a slab", "program": "dft", "known_error": "In our r²SCAN tests, work functions were 0.2 eV too low on average and up to 0.7 (37 faces of 16 crystals), and five elements' mean surface energies within 21% of measurement; compounds' are untested."}, "notes": ["The surface stress is rough: in our test on one face of a metal, it went from 0.8 to 1.9 N/m with the mesh and the thickness.", "The cut breaks 17.5 Ca–Ca (3.49 to 4.02 Å) and 17.5 Ca–Tl (3.49 to 4.02 Å) bonds per nm², for the two new faces together.", "The slab is bare and stoichiometric. A learned potential (PET-OMat) chose its cut and starting positions, from which r²SCAN relaxed it. A reconstruction may have been missed, and no other thickness was tried.", "The values leave out spin–orbit coupling.", "The remaining notes are on the crystal's structure and ground state.", "A real form can lie above another if it is made at high pressure or temperature. DFT can also misrank two forms, as r²SCAN puts rutile above anatase, and hcp Co above bcc."], "caution": "Some of these results are doubtful; see the notes after them.", "structure": {"cell": {"a": 8.05}, "sites": [["Ca", "4a", 0, 0, 0], ["Ca", "8c", 0.25, 0.25, 0.25], ["Tl", "4b", 0.5, 0.5, 0.5]], "relaxed_in": "r²SCAN", "starting_structure": "a calculated one from the Materials Project", "slab": {"atoms": 20, "thickness_A": 14.2, "surface_cell": {"a": 5.69, "b": 8.05, "gamma": 90.0}}}, "values": {"surface_energy_J_per_m2": 0.4, "work_function_eV": 2.98, "tensile_surface_stress_averaged_over_directions_N_per_m": 1.5, "outer_atoms_move_out_from_slab_middle_A": {"Ca": {"least": 0.02, "greatest": 1.16}, "Tl": -0.24}}, "ground_state": {"method": "r²SCAN", "program": "dft", "energy_above_hull_meV_per_atom": 150, "magnetic_order": "none"}, "notes_on_the_results": {"notes": ["Relaxing moves Ca atoms by up to 1.2 Å, so the values are of a face that has rearranged, and may no longer end as it was cut.", "The atoms of so soft a crystal can stay where the learned potential left them, with forces under the limit, so the outer atoms' moves are unsure.", "The remaining notes are on the crystal's structure and ground state.", "Another structure of this formula, one from OQMD in space group P6_3cm, lies 136 meV per atom below the crystal."]}, "run_times": {"this_property": ["The learned potential PET-OMat, first guess at the structure, which DFT may not use (4 atoms): 8 s on 4 vCPUs (Intel Xeon).", "The learned potential PET-OMat, screening and relaxations of candidate slabs, 3 runs (at most 112 atoms): from 34 s (1 face) to 3.5 min (9 faces) on 16 vCPUs, summing to 5.0 min.", "r²SCAN relaxation in a fixed cell, 5 runs (cell with vacuum): from 14 s (12 atoms, 49 k-points, 5 steps) to 78 s (24 atoms, 28 k-points, 6 steps) on 16 vCPUs, summing to 3.5 min.", "r²SCAN single point, 5 runs: from 16 s (20 atoms, 70 k-points, cell with vacuum) to 63 s (24 atoms, 60 k-points, cell with vacuum) on 16 vCPUs, summing to 3.2 min.", "r²SCAN single point, 4 runs: from 65 s (8 atoms, 833 k-points) to 2.0 min (4 atoms, 1,610 k-points) on 4 vCPUs (Intel Xeon), summing to 5.5 min.", "Together these used 3.5 vCPU-hours.", "These runs were for 5 cuts of its faces together."]}}